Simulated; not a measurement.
{"subject": "A step of wet etching: the Si–Ge bond of Si(SiH₃)₂(OH)–GeH₃, attacked in water by HO₂⁻, as an oxidant, with 3 further water molecules", "context": "The cluster is a free molecule that stands for one site of SiGe, with no lattice to hold it. The etchant is met in the SC-1 clean. Clusters and etchants are crossed systematically, so this needn't be a workable etch, and one step's rate isn't a film's etch rate.", "cluster_smiles": "O[Si:1]([SiH3])([SiH3])[GeH3:2]", "etchant_smiles": "[O-:3][OH:4]", "numbered_atoms": "1 is the centre, 2 leaves it, and 3 or an atom like it attacks, and parts from 4. Protons on N, O, S and halogens are free to move, so the names are of the starting forms.", "total_charge": -1, "method": {"search": "A learned potential (OrbMol-v2), with a correction for the solvent that we fitted to DFT, searched at random for the complexes, intermediates and saddles, with protons passing directly or by way of the other molecules. It kept only paths on which the named etchant breaks the named bond, though a water may bind the centre too, and which leave the cluster's other bonds whole. So an attack by another of the molecules, on another bond or on a capping group may be faster. Most of that search ran on a quicker network that we taught to copy the potential, which then refined the lowest. All structures are closed shells, so no path by way of radicals, or of the solid's own electrons and holes, was searched.", "structures_and_vibrations": "B3LYP-D4 in PySCF, in a C-PCM continuum of water with SMD's radii (but at least 2 Å for metals), then converged the lowest candidates, followed each saddle downhill to both its ends by relaxations in short steps, and gave the vibrations, by differences of its forces. Its basis is def2-SVP on H to F, and def2-TZVP on heavier atoms without the main groups' f functions, with diffuse functions on N, chalcogens and halogens. Every structure, vibration and energy here is from DFT or beyond. ", "energies": "Final energies are single points by PySCF, in the def2-TZVPD basis with density fitting, in SMD's continuum of water at 25 °C, with SMD18's radii for Br and I and at least 2 Å for each metal. Elements past Kr have def2's scalar-relativistic core potentials, and there is no other relativity, no spin–orbit coupling and no counterpoise correction. The second continuum is C-PCM, with 1.2 times the van der Waals radii (1.32 Å for H, and at least 2.4 Å for metals) and no surface tensions. The values in a vacuum are on the same structures. There most ions with two or more negative charges don't bind their last electrons, which only the basis holds in. CCSD(T) is a composite estimate of its basis limit in a vacuum, with ωB97M-V's solvation energy added: Hartree–Fock in quadruple zeta, MP2's correlation extrapolated from triple and quadruple zeta (both by PySCF), and Psi4's DLPNO-CCSD(T) less its local MP2 in triple zeta, with its normal cut-offs, but for a tight one on pairs and looser ones on triples. The bases are jun-cc-pV(n+d)Z for H, B to F and Al to Cl, cc-pwCVnZ for the d block, and aug-cc-pwCVnZ less its highest diffuse shell for the heavier p block, with core potentials from Cu on. The d block's outer cores and the heavier p block's d shells are correlated, and other cores are frozen. On 14 small reactions of ours, the local approximation was 0.014 eV (0.6% of their mean size) from canonical CCSD(T) on average, and at most 0.04 eV (3%), and bound every complex a little too weakly.", "charges_and_bond_orders": "Charges, Wiberg's bond orders (both in intrinsic atomic orbitals) and frontier levels are ωB97M-V's in SMD. Atoms are numbered by their lines in that point's own structure, and angles are in degrees.", "free_energies": "A free energy adds to each method's energy the zero-point and thermal terms of a rigid rotor and harmonic oscillator, with Grimme's free-rotor entropy for soft modes, at 1 mol/L. Each state is the lowest arrangement that was found for it, with no symmetry number or entropy of conformers, so values are for one bond. Changes of conformer and of hydrogen bonds, the moves of protons away from an intermediate's centre or within the reactants' and products' complexes, and a metal's uptake of water are all taken to be fast.", "barriers_and_rates": "The barrier is the largest rise in free energy along the path, from the separate reactants, their complex, or any intermediate that is reached before that rise's top. B3LYP-D4, with estimated thermal terms, judges which minima off the path are so reached. But where such a minimum seemed deep enough to raise the barrier, and its way in lay within about 30 kJ/mol of that top, ωB97M-V at 25 °C settles it for all methods. Every method's barrier is along the path that is lowest by ωB97M-V, which needn't be its own lowest. Rates are Eyring's, with no tunnelling or recrossing. The continuum is that of pure water at 25 °C at every temperature, which is a rough stand-in for a hot or concentrated bath, and its own entropy is counted in the energy. Bringing molecules together costs a gas's entropy here, so a barrier from the separate reactants probably grows too fast with temperature, by roughly 15 kJ/mol in 100 K, and these rates give no reliable activation energy."}, "known_errors": "These calculations missed their check against measurements, in every method. On 31 measured rates of molecules in water, ωB97M-V's barriers are 13 kJ/mol (17%) off on average, which is over a hundredfold in rate. It orders 49 of 53 clearly different pairs of molecules' rates rightly, but its differences are about as far off as the measured ones are large. Against 19 etch rates of Si, Ge and their compounds, each taken as one site's barrier, it's 27 kJ/mol (30%) off, and orders only 16 of 21 clear pairs rightly, so it doesn't predict selectivities. Its 22 activation energies are 30 kJ/mol (51%) too low on average. No molecule tested an oxidation, fluoride's attack on Si, or any bond of Si or Ge but Si–O, and nothing tested HfO₂, ZrO₂, a low-k film or any III–V compound but AlN. For bonds of Ge, ωB97M-V rightly makes SiGe slower than Si in TMAH, but with a barrier 40 kJ/mol (46%) too high. That of Ge in H₂O₂ is 57 (83%) too high, which wrongly makes it slower than Si there, though it really etches far faster. In our oxidations by peroxides, ωB97M-V is on average 14 kJ/mol (about 12% of the barrier) above CCSD(T) at 100 highest saddles whose O–O is over 1.7 Å, by up to 49, but on average level with it at 292 shorter ones. So a barrier with a long O–O is probably too high, and its choice between two mechanisms with unlike O–O lengths is unreliable. The products' complex is the lowest oxidised form that was found, which may lie further steps beyond the last saddle. In our own tests, three new searches in place of the one, with an earlier and less thorough way of following them up, moved 102 barriers by 4 kJ/mol (6%) on average, 13 of them by over 10, and by at most 26. Converging and vibrating the structures again in a triple-zeta basis on every atom moved 21 smaller cases' barriers by 1.2 kJ/mol (1.4%) on average, and by at most 4. The forces leave out the grid's response. Adding it, on a finer grid, moved 34 structures' free energies by 0.3 kJ/mol on average (0.4% of a typical barrier), and by at most 3.", "separate_reactants": {"about": "The zero of every level is the cluster alone at 1 mol/L, and the etchant together with its waters at 1 mol/L, each in the continuum. The etchant's waters are arranged as in a further search, for forms with fewer hydrogen bonds, whose softer vibrations lower the free energy. ", "cluster": {"centre": "Si2", "centre's_charge": 0.56, "centre's_neighbours": [{"atoms": "Si2–Ge5", "group": "GeH₃, which leaves", "length_ang": 2.4, "bond_order": 0.94, "charge": 0.2}, {"atoms": "Si2–O1", "group": "OH", "length_ang": 1.681, "bond_order": 0.74, "charge": -0.9, "hydrogen_bonds_accepted": 0, "angle_from_the_leaving_atom": 111}, {"atoms": "Si2–Si3", "group": "SiH₃", "length_ang": 2.354, "bond_order": 0.95, "charge": 0.36, "angle_from_the_leaving_atom": 109}, {"atoms": "Si2–Si4", "group": "SiH₃", "length_ang": 2.345, "bond_order": 0.97, "charge": 0.39, "angle_from_the_leaving_atom": 110}], "highest_filled_eV": -9.168, "lowest_empty_eV": 0.744}, "etchant_with_its_waters": {"molecules": "HO₂⁻ + 3 H₂O", "highest_filled_eV": -8.871, "imaginary_modes_counted_as_real_per_cm": ["54i"]}}, "mechanism": "oxidation in several steps", "lowest_path_found": [{"point": "the reactants' complex", "molecules": "GeSi₃H₁₀O + HO₂⁻ + 3 H₂O", "free_energy_at_25_C_kJ_per_mol": {"PBE0-D3(BJ)": 36.7, "LC-ωPBE-D3(BJ)": 40.1}, "centre": "Si2", "centre's_charge": 0.56, "centre's_neighbours": [{"atoms": "Si2–Ge5", "group": "GeH₃, which leaves", "length_ang": 2.399, "bond_order": 0.94, "charge": 0.19}, {"atoms": "Si2–O1", "group": "OH", "length_ang": 1.676, "bond_order": 0.75, "charge": -0.9, "hydrogen_bonds_accepted": 1, "angle_from_the_leaving_atom": 106}, {"atoms": "Si2–Si3", "group": "SiH₃", "length_ang": 2.351, "bond_order": 0.96, "charge": 0.38, "angle_from_the_leaving_atom": 110}, {"atoms": "Si2–Si4", "group": "SiH₃", "length_ang": 2.352, "bond_order": 0.95, "charge": 0.34, "angle_from_the_leaving_atom": 107}]}, {"point": "saddle 1", "what": "Between the two ends of its descents, Si2–O6 forms.", "unstable_mode_per_cm": "90i", "that_mode_mostly_changes": ["Si2–O6"], "free_energy_at_25_C_kJ_per_mol": {"ωB97M-V": 31.9, "PBE0-D3(BJ)": 38.2, "LC-ωPBE-D3(BJ)": 41.7}, "note": "By ωB97M-V, with the thermal terms, it lies under a neighbouring minimum, and so is no barrier from that side.", "centre": "Si2", "centre's_charge": 0.63, "centre's_neighbours": [{"atoms": "Si2–Ge5", "group": "GeH₃, which leaves", "length_ang": 2.435, "bond_order": 0.87, "charge": 0.11}, {"atoms": "Si2–O1", "group": "OH", "length_ang": 1.687, "bond_order": 0.72, "charge": -0.88, "hydrogen_bonds_accepted": 1, "angle_from_the_leaving_atom": 97}, {"atoms": "Si2–Si3", "group": "SiH₃", "length_ang": 2.344, "bond_order": 0.94, "charge": 0.36, "angle_from_the_leaving_atom": 104}, {"atoms": "Si2–Si4", "group": "SiH₃", "length_ang": 2.35, "bond_order": 0.94, "charge": 0.34, "angle_from_the_leaving_atom": 100}, {"atoms": "Si2–O6", "group": "O(O)", "length_ang": 2.358, "bond_order": 0.17, "charge": -0.54, "hydrogen_bonds_accepted": 2, "angle_from_the_leaving_atom": 176}]}, {"point": "intermediate 1", "what": "an adduct", "molecules": "GeSi₃H₁₁O₃⁻ + 3 H₂O", "free_energy_at_25_C_kJ_per_mol": {"ωB97M-V": 7.6, "PBE0-D3(BJ)": 13.5, "LC-ωPBE-D3(BJ)": 27.4}, "centre": "Si2", "centre's_charge": 0.84, "centre's_neighbours": [{"atoms": "Si2–Ge5", "group": "GeH₃, which leaves", "length_ang": 2.622, "bond_order": 0.62, "charge": -0.07}, {"atoms": "Si2–O1", "group": "OH", "length_ang": 1.69, "bond_order": 0.7, "charge": -0.93, "hydrogen_bonds_accepted": 0, "angle_from_the_leaving_atom": 84}, {"atoms": "Si2–Si3", "group": "SiH₃", "length_ang": 2.357, "bond_order": 0.89, "charge": 0.3, "angle_from_the_leaving_atom": 87}, {"atoms": "Si2–Si4", "group": "SiH₃", "length_ang": 2.349, "bond_order": 0.91, "charge": 0.3, "angle_from_the_leaving_atom": 89}, {"atoms": "Si2–O7", "group": "O(O)", "length_ang": 1.828, "bond_order": 0.47, "charge": -0.55, "hydrogen_bonds_accepted": 1, "angle_from_the_leaving_atom": 174}]}, {"point": "saddle 2", "what": "Between the two ends of its descents, Ge5–O6 forms, Si2–Ge5 breaks, O6–O7 breaks and H11 moves from O1 to O7.", "unstable_mode_per_cm": "415i", "that_mode_mostly_changes": ["O6–O7", "Ge5–O6"], "free_energy_at_25_C_kJ_per_mol": {"ωB97M-V": 30.2, "PBE0-D3(BJ)": 24.7, "LC-ωPBE-D3(BJ)": 59.9}, "centre": "Si2", "centre's_charge": 0.84, "centre's_neighbours": [{"atoms": "Si2–Ge5", "group": "GeH₃, which leaves", "length_ang": 2.638, "bond_order": 0.55, "charge": 0.03}, {"atoms": "Si2–O1", "group": "OH", "length_ang": 1.737, "bond_order": 0.58, "charge": -0.91, "hydrogen_bonds_accepted": 1, "angle_from_the_leaving_atom": 165}, {"atoms": "Si2–Si3", "group": "SiH₃", "length_ang": 2.353, "bond_order": 0.92, "charge": 0.3, "angle_from_the_leaving_atom": 88}, {"atoms": "Si2–Si4", "group": "SiH₃", "length_ang": 2.355, "bond_order": 0.92, "charge": 0.29, "angle_from_the_leaving_atom": 90}, {"atoms": "Si2–O6", "group": "O(O)", "length_ang": 1.737, "bond_order": 0.62, "charge": -0.56, "hydrogen_bonds_accepted": 1, "angle_from_the_leaving_atom": 69}], "other_changing_bonds": [{"atoms": "Ge5–O6", "length_ang": 2.578, "bond_order": 0.15}, {"atoms": "O6–O7", "length_ang": 1.616, "bond_order": 0.82}]}, {"point": "the products' complex", "molecules": "GeSi₃H₉O₂⁻ + 4 H₂O", "free_energy_at_25_C_kJ_per_mol": {"ωB97M-V": -431.9, "PBE0-D3(BJ)": -415.5, "LC-ωPBE-D3(BJ)": -422.2}, "centre": "Si2", "centre's_charge": 1.09, "centre's_neighbours": [{"atoms": "Si2–Ge5", "group": "GeH₃(O), which leaves", "length_ang": 3.213, "bond_order": 0, "charge": 0.82}, {"atoms": "Si2–O1", "group": "O", "length_ang": 1.601, "bond_order": 0.97, "charge": -1.06, "hydrogen_bonds_accepted": 2}, {"atoms": "Si2–Si3", "group": "SiH₃", "length_ang": 2.371, "bond_order": 0.89, "charge": 0.26}, {"atoms": "Si2–Si4", "group": "SiH₃", "length_ang": 2.366, "bond_order": 0.89, "charge": 0.27}, {"atoms": "Si2–O6", "group": "O(Ge)", "length_ang": 1.674, "bond_order": 0.68, "charge": -0.97, "hydrogen_bonds_accepted": 1}]}], "barrier": {"at_25_C_kJ_per_mol": {"PBE0-D3(BJ)": 38.2, "LC-ωPBE-D3(BJ)": 59.9, "ωB97M-V in C-PCM": 28.5}, "range_over_the_methods_kJ_per_mol": 31.4, "that_range_as_percent_of_ωB97M-V's_barrier": 93, "by_ωB97M-V_it_runs": "from the separate reactants to the reactants' complex", "the_same_rise_by_the_structures'_B3LYP-D4_kJ_per_mol": 38.9}, "net_reaction": {"about": "That bond's reaction with the neutral reagent, between separate molecules in the continuum with no explicit water, each at 1 mol/L but for water, which is pure. The path's own products may differ from these, as by taking up water. Against eight measured equilibria, ωB97M-V's net reactions are 28 kJ/mol (109%) too favourable for the four in which HF replaces a borate's OH, and 6 (47%) off on average for the rest.", "smiles": "OO + O[Si]([SiH3])([SiH3])[GeH3] >> O + O[Si]([SiH3])([SiH3])[O][GeH3]", "free_energy_at_25_C_kJ_per_mol": {"ωB97M-V": -444.5, "PBE0-D3(BJ)": -422.0, "LC-ωPBE-D3(BJ)": -437.7, "CCSD(T)": -450.1}}, "starts_in_the_search": 8663, "doubts": ["Some of these results are doubtful; see the notes after them."], "series": ["Si(OH)–GeH₃, with SiH₃ or GeH₃ on the centre, in which what changes is the number of GeH₃ groups on the centre", "Si(SiH₃)₂(OH)–GeH₃ with each etchant"], "structures_ang": {"the separate cluster": ["O -1.982 -0.165 -0.846", "Si -0.429 -0.033 -0.214", "Si 0.600 -2.144 -0.056", "Si 0.759 1.325 -1.713", "Ge -0.472 0.991 1.957", "H -2.630 -0.680 -0.341", "H -0.190 -3.050 0.821", "H 0.728 -2.783 -1.394", "H 1.961 -1.992 0.527", "H 0.803 0.715 -3.069", "H 0.138 2.673 -1.819", "H 2.151 1.479 -1.215", "H 0.954 1.070 2.539", "H -1.346 0.171 2.931", "H -1.046 2.422 1.889"], "the reactants' complex": ["O -1.700 0.343 0.210", "Si -0.458 1.172 -0.551", "Si 1.379 1.557 0.864", "Si 0.316 0.092 -2.492", "Ge -1.393 3.270 -1.245", "O 0.637 -1.188 1.220", "O -0.531 -1.111 2.101", "O -0.069 -3.230 -0.228", "O 2.663 -1.715 2.788", "O -2.401 -2.052 -1.184", "H -1.396 -0.208 0.982", "H 1.033 1.384 2.300", "H 2.577 0.756 0.509", "H 1.792 2.988 0.715", "H 1.351 0.971 -3.107", "H 0.945 -1.226 -2.215", "H -0.761 -0.107 -3.499", "H -0.365 4.079 -2.069", "H -2.650 3.084 -2.125", "H -1.803 4.139 -0.033", "H -0.235 -0.514 2.812", "H -0.229 -3.956 0.393", "H 0.234 -2.448 0.349", "H 1.883 -1.499 2.181", "H 3.092 -0.862 2.950", "H -2.308 -1.178 -0.755", "H -1.603 -2.540 -0.870"], "saddle 1": ["O -1.781 0.427 0.450", "Si -0.316 0.957 -0.198", "Si 1.221 1.888 1.308", "Si 0.752 -0.155 -1.971", "Ge -1.217 2.880 -1.391", "O 0.417 -0.970 0.946", "O -0.411 -1.197 2.131", "O -0.481 -3.095 -0.391", "O 2.881 -1.724 1.609", "O -2.852 -1.758 -1.072", "H -1.629 -0.201 1.191", "H 0.926 1.426 2.695", "H 2.608 1.464 0.973", "H 1.217 3.379 1.337", "H 1.410 0.881 -2.818", "H 1.802 -1.127 -1.569", "H -0.227 -0.869 -2.836", "H -0.099 3.746 -2.033", "H -2.181 2.528 -2.559", "H -2.017 3.852 -0.480", "H 0.022 -0.653 2.814", "H -0.611 -3.791 0.270", "H -0.100 -2.319 0.119", "H 1.961 -1.422 1.354", "H 3.409 -0.913 1.615", "H -2.635 -0.918 -0.619", "H -2.066 -2.317 -0.875"], "intermediate 1": ["O -0.397 0.682 -1.401", "Si 0.621 0.870 -0.066", "Si -0.166 1.304 2.113", "Si 2.932 1.107 -0.408", "Ge 0.350 3.434 -0.543", "O 1.233 -1.763 -0.680", "O 0.661 -0.906 0.362", "O -2.889 -2.972 -0.201", "O -1.007 -2.550 1.704", "O -1.139 -1.952 -1.991", "H -0.699 -0.230 -1.604", "H 0.740 2.312 2.735", "H -0.270 0.170 3.081", "H -1.521 1.925 2.054", "H 3.238 1.464 -1.825", "H 3.796 -0.065 -0.074", "H 3.427 2.247 0.420", "H 0.998 4.517 0.394", "H -1.135 3.942 -0.618", "H 0.892 3.889 -1.948", "H 0.435 -1.977 -1.226", "H -3.036 -3.927 -0.276", "H -2.261 -2.864 0.561", "H -1.296 -2.091 2.507", "H -0.399 -1.910 1.246", "H -1.836 -2.378 -1.425", "H -1.270 -2.278 -2.893"], "saddle 2": ["O -0.228 -1.733 -0.491", "Si 0.858 -0.503 0.079", "Si 2.914 -1.639 -0.053", "Si 0.066 -0.361 2.292", "Ge 2.207 1.736 0.429", "O 0.506 0.648 -1.174", "O -0.393 0.094 -2.397", "O -3.010 0.589 -1.446", "O -2.892 -1.647 0.099", "O -1.441 2.641 -0.397", "H -0.409 -1.586 -1.442", "H 3.895 -1.143 0.954", "H 2.806 -3.116 0.142", "H 3.537 -1.438 -1.395", "H -0.741 -1.531 2.753", "H -0.798 0.841 2.475", "H 1.207 -0.220 3.239", "H 1.469 3.109 0.459", "H 3.344 1.941 -0.621", "H 2.977 1.706 1.793", "H -0.638 2.117 -0.585", "H -3.095 -0.213 -0.869", "H -1.295 0.354 -2.092", "H -1.910 -1.736 -0.012", "H -3.034 -1.515 1.048", "H -2.151 2.048 -0.718", "H -3.751 0.557 -2.069"], "the products' complex": ["O -0.470 -1.516 -0.073", "Si 0.557 -0.532 0.663", "Si 2.786 -1.023 0.022", "Si 0.342 -0.689 3.014", "Ge 1.206 2.606 0.435", "O 0.251 1.065 0.266", "O -1.641 0.767 -3.267", "O -2.348 1.480 -0.633", "O -3.047 -1.105 0.117", "O -0.329 -1.637 -2.689", "H -0.355 -1.609 -1.678", "H 3.796 -0.154 0.694", "H 3.135 -2.432 0.365", "H 2.988 -0.869 -1.449", "H 0.662 -2.060 3.509", "H -1.051 -0.382 3.452", "H 1.244 0.251 3.740", "H 0.260 3.692 -0.087", "H 2.468 2.446 -0.428", "H 1.547 2.776 1.924", "H 0.611 -1.590 -2.916", "H -1.427 1.411 -0.293", "H -1.923 1.059 -2.371", "H -2.055 -1.304 0.091", "H -3.300 -1.199 1.047", "H -1.161 -0.077 -3.102", "H -2.748 0.625 -0.351"]}, "notes_on_the_results": {"doubts": ["The highest point of the climb is the reactants' complex, and no saddle, so the barrier is only a rough one."]}, "run_times": ["search by a learned potential (OrbMol-v2) plus a model of solvation (27 atoms): 939 s on 32 vCPUs (AMD EPYC).", "convergence of saddles, with the descents to their ends, by B3LYP-D4 in C-PCM water, in PySCF, 2 runs (27 atoms): 787 to 893 s each on 8 vCPUs (AMD EPYC, Intel Xeon).", "relaxation of the lowest candidates by B3LYP-D4 in C-PCM water, in PySCF, 5 runs (16 to 27 atoms): 155 to 1,971 s each on 8 vCPUs (AMD EPYC).", "vibrations by B3LYP-D4 in C-PCM water, in PySCF, 5 runs (27 atoms): 528 to 661 s each on 32 vCPUs (AMD EPYC, Intel Xeon).", "search by a learned potential (OrbMol-v2) plus a model of solvation, 3 runs (12 to 16 atoms): 24 to 329 s each on 16 vCPUs (AMD EPYC).", "relaxation of the lowest candidates by B3LYP-D4 in C-PCM water, in PySCF, 4 runs (3 to 15 atoms): 17 to 139 s each on 4 vCPUs (AMD EPYC).", "vibrations by B3LYP-D4 in C-PCM water, in PySCF, 2 runs (15 to 16 atoms): 145 to 234 s each on 16 vCPUs (Intel Xeon).", "vibrations by B3LYP-D4 in C-PCM water, in PySCF, 3 runs (3 to 12 atoms): 7 to 170 s each on 4 vCPUs (AMD EPYC).", "search by a learned potential (OrbMol-v2) plus a model of solvation, 2 runs (3 to 4 atoms): 10 to 60 s each on 4 vCPUs (AMD EPYC).", "def2-TZVPD single points in PySCF, in four functionals in SMD water, and in ωB97M-V also in C-PCM and a vacuum, 10 runs (3 to 27 atoms): 18 to 1,120 s each on 4 vCPUs (AMD EPYC, Intel Xeon)."]}